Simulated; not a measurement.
{"formula": "V6O7F5", "space_group": "Pm", "property": "relaxed structure and formation energy", "method": {"name": "r²SCAN+U (U = 1 eV on V)", "program": "dft", "known_error": "On oxides and halides with a U in our tests, it missed measured formation enthalpies by 0.03 eV per atom and volumes by 1% on average. Its competing phases and elements may have used any of our builds. Put on one zero, their energies agreed within 0.13 meV per atom in nine of ten, but about one magnetic run in fifty ended in another state."}, "notes": ["A learned potential took the relaxation's first steps, and DFT finished it. No distortion of lower symmetry was looked for, except any that an order of spins or orbitals brings, so the crystal may be unstable against one.", "The hull is built from a list of measured and predicted phases of these elements, in the same method. Most of those were relaxed by a learned potential and then loosely by DFT, which in a few left the potential's cell as it was.", "The energies of the metals with a U, and of O₂, F₂ and Cl₂, each have a shift that is fitted to measured formation enthalpies.", "In our tests on fluorides of Cr and Co, the method favoured the metal's higher valence by about 0.2 eV per metal atom, which bears on the energy above the hull.", "The states at the Fermi level are averaged over about 0.1 eV.", "A label such as V1 counts that element's sites, in the structure's order.", "The formation energy is relative to V's fitted energy, O₂'s fitted energy and F₂'s fitted energy.", "The relaxed crystal is itself among the listed phases, one from the Materials Project.", "r²SCAN+U can choose the wrong magnetic order, or give one to a crystal that really has none."], "caution": "Some of these results are doubtful; see the notes after them.", "values": {"formation_energy_eV_per_atom": -2.762, "energy_above_hull_meV_per_atom": 26, "band_gap_eV": 0.0, "states_at_fermi_level_per_eV_per_atom": 0.27, "unenhanced_sommerfeld_coefficient_mJ_per_K2_per_mol_of_atoms": 0.64, "density_g_per_cm3": 4.4, "volume_Å3_per_atom": 10.74, "magnetic_order": "ferromagnetic", "kind_of_order_is_decided_in_this_method": true, "net_moment_μB_per_formula_unit": 11.0, "dimensions_of_bonding": 3, "is_polar": true, "nearest_neighbours_Å": {"V–O": 1.84, "V–F": 2.01}, "neighbours": {"V1 and V4": "3 O at 1.84 to 1.93 Å and 3 F at 2.03 to 2.11 Å [VO₃F₃ octahedron, uneven bonds, angles 79 to 105°]", "V2 and V3": "4 O at 1.90 to 1.98 Å and 2 F at 2.01 to 2.14 Å [VO₄F₂ octahedron, angles 75 to 104°]", "O1 and O2": "3 V at 1.84 to 1.98 Å", "O3 and O4": "3 V at 1.89 to 1.98 Å", "F1 and F3": "3 V at 2.03 to 2.11 Å", "F2": "3 V (1 at 2.01 and 2 at 2.03 Å)", "F4": "3 V (1 at 2.04, 1 at 2.11 and 1 at 2.14 Å)"}, "shortest_distances_of_other_pairs_Å": {"V–V": 2.96}, "lowest_mixture_of_other_formulas": [{"formula": "VOF", "space_group": "Pmn2_1", "share_of_atoms": 0.667, "formation_energy_eV_per_atom": -2.847, "structure_is_from": "our own calculations"}, {"formula": "V2O3F", "space_group": "Imma", "share_of_atoms": 0.333, "formation_energy_eV_per_atom": -2.67, "structure_is_from": "the Materials Project"}], "energy_above_that_mixture_meV_per_atom": 26}, "structure": {"cell": {"a": 4.601, "b": 9.134, "c": 4.605, "beta": 92.67}, "sites": [["V", "1a", 0, 0, 0], ["V", "1b", 0.4518, 0.5, 0.4853], ["V", "2c", 0.4268, 0.1767, 0.5083], ["V", "2c", 0.9608, 0.3263, 0.9787], ["O", "1a", 0.2664, 0, 0.3102], ["O", "2c", 0.1481, 0.1676, 0.7983], ["O", "2c", 0.2446, 0.3407, 0.2871], ["O", "2c", 0.6497, 0.3388, 0.6871], ["F", "1a", 0.6494, 0, 0.715], ["F", "1b", 0.1497, 0.5, 0.7879], ["F", "1b", 0.7536, 0.5, 0.1755], ["F", "2c", 0.755, 0.1648, 0.1962]], "relaxed_in": "r²SCAN+U (U = 1 eV on V)", "before_relaxation": {"source": "a calculated one from the Materials Project", "space_group": "Pm", "cell": {"a": 4.692, "b": 9.319, "c": 4.699, "beta": 92.7}, "sites": [["V", "1a", 0, 0, 0], ["V", "1b", 0.4568, 0.5, 0.4815], ["V", "2c", 0.4316, 0.1753, 0.5067], ["V", "2c", 0.9652, 0.3266, 0.9761], ["O", "1a", 0.2703, 0, 0.3108], ["O", "2c", 0.1528, 0.1686, 0.7998], ["O", "2c", 0.2547, 0.3443, 0.2928], ["O", "2c", 0.6496, 0.3425, 0.6812], ["F", "1a", 0.6567, 0, 0.7094], ["F", "1b", 0.1573, 0.5, 0.7854], ["F", "1b", 0.7588, 0.5, 0.1771], ["F", "2c", 0.7586, 0.1646, 0.1949]]}}, "notes_on_the_results": {"notes": ["Through their 3 O and 3 F, V1 and V4 each share edges with 2 V, and corners with 8 V (V–O/F–V 125 to 137°). Through their 4 O and 2 F, V2 and V3 each share edges with 2 V, and corners with 8 V (V–O/F–V 125 to 137°).", "Another structure of this formula, one from the Materials Project in space group P1, lies 3 meV per atom above the crystal, which counts as a tie, and has nearly the same volume.", "Occupations of the d shells' natural orbitals, out of 1 for each spin, with U = 1 eV on V: V1, majority 0.98, 0.90, 0.28, 0.23, 0.21 and minority 0.21, 0.18, 0.11, 0.09, 0.06; V2, majority 0.92, 0.83, 0.33, 0.22, 0.17 and minority 0.26, 0.17, 0.11, 0.09, 0.08; V3, majority 0.96, 0.90, 0.29, 0.22, 0.21 and minority 0.21, 0.18, 0.10, 0.07 × 2; V4, majority 0.99, 0.82, 0.31, 0.27, 0.18 and minority 0.23, 0.16, 0.12, 0.08, 0.05.", "The electrons with a U may settle in several states, and this is the lowest that a search found in this cell.", "It has no gap, as the valence and conduction bands overlap, by at least 0.27 eV.", "The crystal comes out as a metal with its U, which suits insulators: a U favours moments, and an order of charges or orbitals that would open a gap can be missed."]}, "run_times": {"relaxation_and_ground_state": ["The learned potential PET-OMat, first guess at the structure, which DFT may not use (18 atoms): 14 s on 4 vCPUs (AMD EPYC).", "r²SCAN+U single point, 8 runs (18 atoms): from 18 s to 1.8 min (both of those: 24 k-points, spin-polarised, light settings) on 4 vCPUs (Intel Xeon), summing to 5.7 min.", "r²SCAN+U single point, 41 runs (spin-polarised): from 23 s (18 atoms, 144 k-points, light settings) to 6.3 min (36 atoms, 252 k-points) on 16 vCPUs (Intel Xeon), summing to 35 min.", "r²SCAN+U search for the lowest filling of the orbitals, 2 runs (18 atoms, 18 k-points, spin-polarised, light settings): 54 s to 11 min each on 4 vCPUs (Intel Xeon).", "r²SCAN+U single point (18 atoms, 48 k-points, spin-polarised): 5.5 min on 4 vCPUs (Intel Xeon).", "r²SCAN+U relaxation, 7 runs (spin-polarised): from 73 s (18 atoms, 192 k-points, 6 steps) to 14 min (36 atoms, 112 k-points, 20 steps) on 16 vCPUs (Intel Xeon), summing to 26 min.", "r²SCAN+U single point with band energies, 4 runs (18 atoms, 504 k-points, spin-polarised): from 75 s (bands at 20 k-points) to 1.9 min (bands at 15 k-points) on 16 vCPUs (Intel Xeon), summing to 6.2 min.", "Together these used 19 vCPU-hours."]}}